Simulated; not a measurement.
{"material": "amorphous SiO₂/largely crystalline HfO₂ with an oxide layer of 50% Ba and 50% Ta", "family": "dipole layers between amorphous silica and largely crystalline hafnia", "design": {"dopant": "Ta", "codopant": "Ba", "share": 50}, "added_cations_1e14_per_cm2": {"Ba": 3.63, "Ta": 3.63}, "method": "Learned potentials made this structure. NEP89 quenched the two films, and PET-MAD relaxed them, and then, with every mass set to 25 u, melted the middle of the stack at 5000 K, held it at 3200 K for 4.5 ps, cooled it to 1400 K in 9 ps and then to 100 K, and relaxed it. r²SCAN at 500 eV (PAW, Γ point, dipole correction) then relaxed it for up to 12 steps, towards 0.12 eV/Å. Atoms tagged 0 stayed where the potentials put them, and those tagged 2 moved as one body. The undoped stacks' and crystalline oxides' values were calculated beforehand in the DFT code, with the same PAW files. A threshold shift is the vacuum step of a blank, which is the same stack with a layer of HfO₂, less this stack's.", "check_against_measurements": "This method missed its check: for six elements, differences between mean shifts were 0.32 V off, where 0.25 was allowed and predicting no change gives 0.44. That supports a large change's direction, and not its size. The other quantities are unchecked. No measured shift was compared for Ba.", "limits": "There is no silicon channel, gate metal or fixed charge, and the layer was put at the interface by hand. The potentials have no explicit long-range electrostatics. PET-MAD's energies favour large dipoles more than r²SCAN's do, so it probably exaggerates differences between layers. The slab's free faces can set its gap. The melt's height is fixed by an assumed volume for each oxide, which the added thickness mostly repeats.", "note": "This is one small glass. Its step scatters from glass to glass by 0.6 to 1.2 V, depending on the layer, so only the mean of many is a prediction. A state's shares are as the DFT code divides it among the atoms, and another division would give other shares.", "zero_of_the_shifts": "The blank only adds HfO₂ to HfO₂, which should shift nothing, yet its vacuum step lies 0.26 ± 0.05 V from that of the stack with no layer, for an unknown cause. So the zero of these shifts is unsure by about that much, and those from the blank were mostly more negative than the measured ones.", "threshold_shift_of_all_cells_V": {"mean": -0.731, "standard_error": 0.082, "cells": 128, "mean_from_the_stack_with_no_layer": -0.466}, "r2SCAN": {"vacuum_step_hafnia_less_silica_eV": -1.708, "slab_gap_eV": 3.344, "highest_filled_state_shares": {"O": 0.91, "Si": 0.04, "Hf": 0.0, "Ba": 0.04, "Ta": 0.0}, "lowest_empty_state_shares": {"O": 0.38, "Si": 0.01, "Hf": 0.09, "Ba": 0.01, "Ta": 0.52}, "threshold_shift_V": 0.94, "largest_force_left_eV_per_angstrom": 0.059, "dopants": {"Ba": {"effective_coordination_number": 5.1, "oxygen_bond_angstrom": 2.661, "share_of_its_oxygens_on_Si": 0.61, "share_of_its_oxygens_on_Hf": 0.33}, "Ta": {"effective_coordination_number": 5.18, "oxygen_bond_angstrom": 1.96, "share_of_its_oxygens_on_Si": 0.26, "share_of_its_oxygens_on_Hf": 0.58}}, "Si_O_Si_bridges": 43, "oxygens_on_one_Si": 10, "O_O_bonds": 0}, "structure_from_the_learned_potentials": {"cell_angstrom": [10.5, 10.5, 30.0], "elements": "O Si Si O O Si Si O O Si O O O O O O Si Si O O O O O Si O O O O O Si O O Si Si Si O O O O O Si O Si O O Si O Si O O O O O O Si Si Si O Si O Si O O O O O Si Si Si O O O O O Hf O O O O O Hf O Hf O Hf O O O O Hf O O O O O Hf O Hf Hf O Hf O O Hf Hf O O O O Hf O O Hf O O Hf Hf O Hf Hf O Hf Hf O O O Hf O O O O Hf O Hf O O Hf Hf O O O O O O O Ba Ta O O Ta Ta O O O O O O Ta O O O O Ba Ba O Ba", "tags": "1000100101101101111100110000111110100111001011001001100111001011001001112222122121212212112222211222212112121122122112121111112121122112221111111111111111111111111111", "positions_angstrom": [[1.037, 2.987, 10.943], [0.858, 0.258, 6.726], [0.683, 7.931, 6.378], [0.767, 7.976, 8.008], [8.649, 4.231, 13.671], [5.648, 7.048, 6.633], [1.409, 3.101, 6.791], [5.226, 6.279, 12.523], [6.904, 7.275, 5.58], [3.097, 10.355, 10.86], [0.703, 8.418, 12.592], [8.52, 2.298, 8.254], [6.134, 3.178, 14.226], [4.722, 10.445, 10.875], [2.857, 6.079, 8.098], [2.327, 9.182, 10.022], [3.647, 6.3, 12.396], [7.72, 3.101, 14.47], [8.609, 7.918, 12.144], [0.872, 5.228, 9.686], [10.346, 3.455, 6.533], [1.143, 9.414, 5.844], [0.864, 3.713, 14.08], [9.837, 8.875, 11.834], [4.306, 6.373, 5.977], [8.108, 4.556, 7.032], [7.948, 8.412, 7.665], [8.141, 2.042, 5.78], [8.311, 1.727, 13.81], [7.86, 2.744, 9.644], [10.351, 5.132, 12.028], [3.157, 7.65, 13.173], [8.062, 0.178, 13.384], [8.178, 8.204, 6.044], [6.315, 0.129, 10.82], [1.36, 10.481, 8.249], [1.685, 6.778, 5.85], [2.802, 1.316, 10.221], [6.684, 9.502, 9.702], [2.63, 10.177, 12.406], [8.206, 0.493, 6.334], [6.148, 6.028, 7.781], [10.188, 4.781, 13.592], [6.993, 0.261, 7.429], [2.949, 5.027, 13.211], [2.102, 8.88, 13.286], [1.627, 2.932, 8.378], [8.802, 3.104, 6.857], [10.216, 9.183, 10.228], [5.395, 8.51, 7.362], [6.852, 3.969, 9.283], [9.07, 3.485, 10.496], [3.047, 6.359, 10.856], [9.749, 0.4, 6.848], [2.838, 5.842, 6.504], [2.232, 2.744, 9.86], [0.035, 4.234, 10.687], [9.458, 10.33, 12.597], [6.639, 9.308, 8.097], [1.596, 1.596, 6.158], [2.529, 3.864, 14.236], [2.412, 4.269, 6.218], [6.828, 10.365, 12.359], [7.038, 1.559, 10.4], [9.667, 7.594, 5.855], [8.064, 9.692, 5.339], [2.52, 5.477, 9.599], [0.899, 9.18, 9.099], [7.376, 5.182, 8.349], [8.34, 6.03, 9.257], [10.268, 6.154, 14.45], [3.247, 4.02, 9.893], [4.525, 6.651, 22.85], [4.195, 8.4, 24.66], [3.046, 10.151, 24.234], [7.004, 4.901, 24.614], [8.273, 4.872, 20.925], [9.448, 8.404, 24.658], [7.046, 10.154, 22.655], [0.762, 2.37, 16.845], [0.382, 1.401, 23.128], [8.548, 6.576, 18.945], [5.639, 4.9, 23.136], [5.944, 8.361, 20.894], [3.049, 3.15, 24.232], [1.751, 4.906, 24.61], [2.795, 4.096, 15.851], [7.052, 6.645, 22.653], [5.877, 1.257, 20.964], [7.111, 9.992, 20.376], [4.522, 3.151, 22.841], [4.521, 10.154, 22.85], [9.773, 6.654, 22.845], [1.75, 1.401, 24.6], [9.447, 4.906, 24.661], [1.738, 10.382, 20.461], [3.124, 4.836, 20.942], [8.302, 6.651, 24.238], [5.637, 1.403, 23.139], [9.445, 1.397, 24.656], [8.3, 3.152, 24.243], [0.977, 8.47, 20.855], [1.797, 3.155, 22.648], [1.867, 3.217, 20.588], [7.336, 4.742, 17.284], [7.052, 3.151, 22.656], [0.202, 10.305, 19.041], [9.773, 3.155, 22.852], [8.528, 8.424, 20.78], [9.664, 1.553, 18.693], [9.767, 10.151, 22.84], [7.006, 8.401, 24.606], [9.683, 4.974, 19.543], [1.797, 10.148, 22.647], [1.801, 6.65, 22.648], [7.02, 3.058, 20.502], [7.137, 6.651, 20.486], [4.191, 1.405, 24.66], [4.473, 4.986, 19.392], [3.049, 6.65, 24.236], [3.074, 1.635, 20.496], [4.423, 1.245, 19.027], [1.96, 6.567, 20.548], [6.153, 5.901, 18.704], [0.602, 4.935, 21.047], [3.148, 10.057, 19.077], [0.388, 4.905, 23.133], [2.726, 3.938, 18.626], [1.754, 8.403, 24.605], [8.176, 3.538, 18.78], [8.302, 1.336, 20.148], [8.3, 10.15, 24.236], [7.003, 1.405, 24.615], [9.754, 8.361, 19.166], [6.08, 1.189, 16.019], [4.193, 4.897, 24.655], [0.386, 8.404, 23.13], [5.635, 8.402, 23.136], [9.966, 4.814, 17.377], [0.598, 1.499, 21.012], [5.783, 4.971, 21.017], [6.021, 0.134, 18.568], [3.411, 6.754, 19.214], [8.114, 6.222, 16.172], [7.934, 9.888, 14.805], [3.256, 8.35, 17.043], [7.069, 10.258, 16.883], [0.503, 6.608, 19.181], [1.421, 5.998, 16.636], [1.412, 4.041, 17.255], [4.824, 2.639, 15.711], [5.406, 3.106, 19.235], [8.027, 9.36, 18.515], [8.788, 0.853, 17.088], [0.361, 3.262, 19.132], [3.487, 2.539, 14.205], [5.475, 4.153, 16.656], [10.086, 6.489, 16.331], [3.905, 1.785, 17.167], [6.02, 8.817, 16.408], [8.041, 3.36, 16.009], [10.148, 8.2, 17.027], [0.197, 0.578, 15.162], [7.485, 5.761, 11.453], [1.967, 9.276, 14.833], [6.753, 7.598, 14.277]]}, "structure_after_r2SCAN": {"cell_angstrom": [10.5, 10.5, 30.0], "elements": "O Si Si O O Si Si O O Si O O O O O O Si Si O O O O O Si O O O O O Si O O Si Si Si O O O O O Si O Si O O Si O Si O O O O O O Si Si Si O Si O Si O O O O O Si Si Si O O O O O Hf O O O O O Hf O Hf O Hf O O O O Hf O O O O O Hf O Hf Hf O Hf O O Hf Hf O O O O Hf O O Hf O O Hf Hf O Hf Hf O Hf Hf O O O Hf O O O O Hf O Hf O O Hf Hf O O O O O O O Ba Ta O O Ta Ta O O O O O O Ta O O O O Ba Ba O Ba", "tags": "1000100101101101111100110000111110100111001011001001100111001011001001112222122121212212112222211222212112121122122112121111112121122112221111111111111111111111111111", "positions_angstrom": [[0.993, 3.095, 10.943], [0.858, 0.258, 6.726], [0.683, 7.931, 6.378], [0.767, 7.976, 8.008], [8.493, 4.479, 13.425], [5.648, 7.048, 6.633], [1.409, 3.101, 6.791], [5.071, 6.487, 12.326], [6.904, 7.275, 5.58], [3.051, 10.445, 10.817], [0.586, 8.658, 12.598], [8.52, 2.298, 8.254], [5.964, 3.497, 13.924], [4.672, 10.454, 10.794], [2.857, 6.079, 8.098], [2.292, 9.224, 10.046], [3.493, 6.518, 12.253], [7.538, 3.385, 14.229], [8.495, 8.131, 12.096], [0.802, 5.23, 9.537], [10.346, 3.455, 6.533], [1.143, 9.414, 5.844], [0.663, 3.988, 13.928], [9.741, 9.059, 11.777], [4.306, 6.373, 5.977], [8.108, 4.556, 7.032], [7.948, 8.412, 7.665], [8.141, 2.042, 5.78], [8.14, 1.993, 13.615], [7.85, 2.749, 9.635], [10.251, 5.336, 11.825], [3.062, 7.862, 13.083], [7.972, 0.425, 13.257], [8.178, 8.204, 6.044], [6.256, 0.163, 10.762], [1.36, 10.481, 8.249], [1.685, 6.778, 5.85], [2.792, 1.408, 10.201], [6.671, 9.497, 9.703], [2.58, 10.367, 12.364], [8.206, 0.493, 6.334], [6.148, 6.028, 7.781], [10.02, 5.045, 13.385], [6.993, 0.261, 7.429], [2.764, 5.27, 13.035], [2.015, 9.094, 13.234], [1.627, 2.932, 8.378], [8.802, 3.104, 6.857], [10.176, 9.255, 10.179], [5.395, 8.51, 7.362], [6.852, 3.969, 9.283], [9.039, 3.475, 10.499], [2.85, 6.545, 10.748], [9.749, 0.4, 6.848], [2.838, 5.842, 6.504], [2.198, 2.831, 9.875], [-0.043, 4.304, 10.59], [9.348, 10.56, 12.456], [6.639, 9.308, 8.097], [1.596, 1.596, 6.158], [2.317, 4.119, 14.038], [2.412, 4.269, 6.218], [6.706, 10.461, 12.33], [7.0, 1.568, 10.355], [9.667, 7.594, 5.855], [8.064, 9.692, 5.339], [2.431, 5.534, 9.564], [0.899, 9.18, 9.099], [7.376, 5.182, 8.349], [8.383, 6.006, 9.232], [10.066, 6.456, 14.162], [3.193, 4.119, 9.937], [4.254, 7.189, 22.511], [3.924, 8.938, 24.322], [2.776, 10.688, 23.896], [6.733, 5.439, 24.275], [8.021, 5.398, 20.602], [9.178, 8.941, 24.319], [6.776, 10.692, 22.316], [0.464, 2.78, 16.605], [0.112, 1.939, 22.789], [8.323, 7.1, 18.638], [5.369, 5.438, 22.797], [5.704, 8.885, 20.553], [2.779, 3.688, 23.893], [1.481, 5.444, 24.272], [2.614, 4.392, 15.631], [6.782, 7.183, 22.314], [5.617, 1.776, 20.636], [6.903, 10.497, 20.057], [4.252, 3.689, 22.503], [4.25, 10.691, 22.511], [9.503, 7.192, 22.506], [1.48, 1.939, 24.262], [9.177, 5.444, 24.322], [1.487, 10.912, 20.129], [2.885, 5.354, 20.629], [8.032, 7.189, 23.899], [5.367, 1.941, 22.8], [9.175, 1.934, 24.317], [8.03, 3.69, 23.904], [0.736, 8.988, 20.505], [1.526, 3.693, 22.309], [1.64, 3.744, 20.264], [7.118, 5.182, 16.949], [6.782, 3.689, 22.318], [-0.021, 10.818, 18.683], [9.502, 3.693, 22.514], [8.32, 8.95, 20.46], [9.439, 2.095, 18.384], [9.496, 10.689, 22.501], [6.736, 8.938, 24.268], [9.435, 5.501, 19.228], [1.526, 10.686, 22.308], [1.531, 7.188, 22.309], [6.8, 3.565, 20.177], [6.882, 7.173, 20.137], [3.921, 1.943, 24.321], [4.241, 5.477, 19.074], [2.779, 7.188, 23.897], [2.817, 2.152, 20.202], [4.237, 1.723, 18.799], [1.721, 7.084, 20.218], [5.927, 6.383, 18.357], [0.356, 5.471, 20.718], [2.947, 10.554, 18.829], [0.117, 5.443, 22.794], [2.507, 4.417, 18.322], [1.483, 8.941, 24.266], [7.973, 4.023, 18.486], [8.056, 1.837, 19.839], [8.03, 10.688, 23.898], [6.733, 1.943, 24.276], [9.549, 8.862, 18.837], [5.891, 1.564, 15.713], [3.923, 5.434, 24.316], [0.116, 8.942, 22.791], [5.365, 8.94, 22.797], [9.697, 5.286, 17.068], [0.325, 2.034, 20.657], [5.53, 5.518, 20.686], [5.81, 0.598, 18.286], [3.201, 7.252, 18.919], [7.895, 6.655, 15.834], [7.86, 10.194, 14.709], [3.285, 8.828, 16.86], [6.882, 10.661, 16.597], [0.293, 7.108, 18.824], [1.192, 6.36, 16.295], [1.156, 4.461, 16.974], [4.64, 3.028, 15.425], [5.203, 3.617, 18.918], [7.8, 9.798, 18.206], [8.538, 1.328, 16.846], [0.145, 3.812, 18.817], [3.282, 2.805, 13.975], [5.272, 4.6, 16.299], [9.871, 6.928, 16.001], [3.768, 2.209, 16.92], [5.796, 9.227, 16.151], [7.811, 3.74, 15.758], [9.924, 8.659, 16.683], [0.048, 0.74, 15.123], [7.364, 5.952, 11.367], [1.903, 9.526, 14.768], [6.415, 8.019, 13.991]]}, "run_times": ["melt and quench of 2 cells with the learned potential PET-MAD, 64 runs (166 atoms): 1,967 to 9,373 s each on 4 vCPUs (AMD EPYC, Intel Xeon).", "r²SCAN relaxation, 128 runs (166 atoms): 128 to 1,095 s each on 16 vCPUs (AMD EPYC, Intel Xeon).", "HSE06 single point, 4 runs (166 atoms): 546 to 1,048 s each on 16 vCPUs (AMD EPYC, Intel Xeon)."]}